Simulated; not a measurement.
{"property": "local vibrational modes of a defect", "host": "bulk 2H-MoS₂", "formula": "MoS2", "defect": "Cl on a site of S paired with O on a site of S", "symbol": "Cl_S–O_S", "charge": "+1", "space_group_of_the_host": "P6_3/mmc", "series": ["Local modes of O on a site of S paired with another defect, in bulk 2H-MoS₂", "Local modes of Cl_S–O_S in bulk 2H-MoS₂, by charge", "Local modes of Cl_S–O_S(+1) across hosts"], "method": "Every value is calculated by DFT, and not measured, in the plane-wave PAW program VASP 6.6.1, and is in the meta-GGA r²SCAN unless it's under another method's name. The cell has 72 sites, on the measured lattice (Physical Review B 65, 0921051, 2002), with one mean-value k-point, a cutoff of 500 eV and the PAW files Cl_GW, Mo_sv_GW, O_GW_new and S_GW. Its charge has a uniform background, and its forces no correction for that. Each run began with a rough one in PBEsol, from neutral atoms, whose mismatch in charge can set off a BRMIX warning there. The form and spin that it starts from were the lowest at this charge in HSE06, in a search of many sites, shapes and spins in our DFT code, on an earlier build, in which this charge is stable for some Fermi levels. That leaves out states whose carrier spreads into the host's bands. Such a search misses a lower form in about 4% of cases. r²SCAN relaxed that start, and moved the light atom (O#1) by ±0.02 Å along three axes. The other force constants began as the perfect supercell's in r²SCAN, with guessed springs for new bonds. Those that a local mode needs were then calculated, by further moves along it, until at least 95% of it lay along calculated moves. That analysis is by our own code. To compare methods, the screened hybrid HSE06 and the GGAs PBEsol and RPBE were each set to relax the defect in that cell, and to move it there along the highest of those modes, up to three (only the highest of a degenerate set), allowing for a small change in their shape. All keep that one lattice. Each method's own would change its values. There is no dispersion term, spin–orbit coupling, temperature or zero-point expansion of the lattice.", "lab_check": "For modes of heavier atoms, r²SCAN passed a check against 45 measured lines in semiconductors, with none in an oxide. It found no mode for one. Its harmonic values of the rest were 2.0% off on average and 9% at worst, and its changes between defects in one host were 8% off, with the right sign in 269 of the 270 that were over 3%. HSE06 was about 2% off, and PBEsol and RPBE 3 to 4% too low. Over both H and heavier atoms, 45 isotope shifts were 4.6% off. Most of the measured lines were read in abstracts, reviews and tables, and no mode in a gap of the host's bands was among them.", "known_error": "In 95 defects in oxides, nitrides and other crystals with wide gaps, a cell of about twice this size changed local modes by 0.5% on average and 2.6% at most, but for one that relaxed otherwise. A 2×2×2 k-mesh changed those of about 120 defects by 0.2% on average and 3% at most. Harder PAW files at 950 eV changed 115 defects' modes by 0.5% on average and 7% at most. Moving every atom changed three defects' by at most 0.2%. A mode near a band's edge can count as local in one cell and not in another, and one can be missed if it's weakly localised, above all in a gap, or if it lies mostly on a displaced neighbour. Under 1,000 cm⁻¹ HSE06's values, which come from its forces, are now and then rough. ", "definitions": "A local mode here lies outside the perfect crystal's phonon bands (over 1% above their top, or in a gap and 2.5% clear of them), and has at least 30% of its kinetic energy on the light atoms and their neighbours. The defect's other atoms may have modes of their own, which are given apart, and only where they were calculated and lie over 2% above the bands. The point group is that of the atoms within about 3 Å of the defect, to 0.05 Å. Modes that it makes degenerate are given as one, at their mean, since the cell's shape and its k-points can split them, and can lower the point group too. Wavenumbers are harmonic unless they're called anharmonic, and are for each element's commonest isotope. Whether a mode shows in infrared absorption or Raman scattering isn't calculated. A light atom's force constants and own wavenumbers are with every other atom held, along its three principal axes, and aren't lines of a spectrum. Its quartiles are those of the wavenumbers among which its kinetic energy along that axis is shared once all atoms move. Inside the host's bands these are rough, since they rest mostly on the perfect crystal's force constants, and are no sharp lines. A small v is a vacancy.", "structure_in_r²SCAN": {"shape": "One O lies 0.58 Å from a 3-fold site of S, with 3 Mo at 2.05 Å. One Cl lies on a 3-fold site of S, with 3 Mo at 2.48 Å, 1 O at 2.74 Å and 6 S at 3.18 to 3.19 Å. Those two atoms are 2.74 Å apart.", "point_group": "C3v", "atoms_Å": {"O#1": "0.000 0.000 0.000", "Mo#2": "-1.547 0.892 1.009", "Mo#3": "1.546 0.892 1.009", "Mo#4": "-0.001 -1.785 1.009", "Cl#5": "0.000 -0.002 2.736"}, "largest_force_left_eV/Å": 0.009}, "electrons_in_r²SCAN": {"net_spin_μB": 0, "least_gap_within_one_spin_at_the_k_point_eV": 1.07, "energies_of_other_net_spins_above_it_unrelaxed_eV": {"2 μB": 1.06}}, "top_of_the_host's_phonon_bands_in_r²SCAN": "476 cm⁻¹, from the force constants of a perfect cell of 120 sites. Those lack the long-range field of the longest longitudinal optical waves, which may lie higher, or in a gap. Without that field a gap among the optical bands can also close, and a mode in it then isn't listed.", "local_modes": [{"r²SCAN_wavenumber_cm⁻¹": 530, "degeneracy": 1, "lies": "11% above the host's phonon bands", "shares_of_its_kinetic_energy": {"O#1": 0.8, "Mo#4": 0.04, "Mo#2": 0.04, "Mo#3": 0.04, "Cl#5": 0.02}, "moves_for_a_longest_of_1": {"O#1": "0.00 0.00 -1.00", "Mo#2": "-0.05 0.03 0.07", "Mo#3": "0.05 0.03 0.07", "Mo#4": "0.00 -0.06 0.07", "Cl#5": "0.00 0.00 0.11"}, "changes_of_bonds_with_those_moves": {"O#1–Mo#4": 0.58, "O#1–Mo#2": 0.58, "O#1–Mo#3": 0.58}, "direction_of_O#1's_move": "0° from the c axis", "isotopes_in_r²SCAN": [{"change": "¹⁸O in place of ¹⁶O at O#1", "wavenumber_cm⁻¹": 507, "shift_cm⁻¹": -23.0}], "by_method_cm⁻¹": {"r²SCAN": 530, "HSE06": 542, "PBEsol": 520, "RPBE": 511}, "methods'_range_as_%_of_their_mean": 6.0}, {"r²SCAN_wavenumber_cm⁻¹": 507, "degeneracy": 2, "split_in_this_cell_into_cm⁻¹": [509, 506], "lies": "7% above the host's phonon bands", "shares_of_its_kinetic_energy": {"O#1": 0.88, "Mo#4": 0.04, "Mo#2": 0.04, "Mo#3": 0.04}, "isotopes_in_r²SCAN": [{"change": "¹⁸O in place of ¹⁶O at O#1", "wavenumber_cm⁻¹": 482, "shift_cm⁻¹": -25.2}], "by_method_cm⁻¹": {"r²SCAN": 509, "HSE06": 515, "PBEsol": 501, "RPBE": 490}, "methods'_range_as_%_of_their_mean": 5.1}, {"r²SCAN_wavenumber_cm⁻¹": 247, "degeneracy": 1, "lies": "in the gap between the host's phonon bands, from 241 to 287 cm⁻¹", "motion": "It's mostly a motion of other atoms, with under a tenth of its kinetic energy on O#1.", "shares_of_its_kinetic_energy": {"Mo#3": 0.17, "Mo#2": 0.17, "Mo#4": 0.15, "Cl#5": 0.05}, "moves_for_a_longest_of_1": {"O#1": "-0.01 -0.05 0.74", "Mo#2": "-0.91 0.39 0.05", "Mo#3": "0.90 0.42 0.05", "Mo#4": "-0.03 -0.95 0.04", "Cl#5": "0.03 0.12 -0.89"}, "changes_of_bonds_with_those_moves": {"O#1–Mo#4": 0.44, "O#1–Mo#2": 0.54, "O#1–Mo#3": 0.56}, "by_method_cm⁻¹": {"r²SCAN": 247, "HSE06": 253, "PBEsol": 242, "RPBE": 240}, "methods'_range_as_%_of_their_mean": 5.1}], "light_atoms_in_r²SCAN": [{"atom": "O#1", "neighbours_Å": {"Mo#4": 2.05, "Mo#2": 2.05, "Mo#3": 2.05}, "principal_axes": [{"axis": "0.01 0.00 1.00", "force_constant_eV/Å²": 14.4, "own_wavenumber_cm⁻¹": 496, "quartiles_cm⁻¹": [530, 530, 530]}, {"axis": "-1.00 0.00 0.01", "force_constant_eV/Å²": 13.9, "own_wavenumber_cm⁻¹": 486, "quartiles_cm⁻¹": [510, 510, 510]}, {"axis": "0.00 1.00 0.00", "force_constant_eV/Å²": 13.7, "own_wavenumber_cm⁻¹": 483, "quartiles_cm⁻¹": [510, 510, 510]}]}], "bonds_by_method_Å": {"mean from O#1 to Mo#4, Mo#2 and Mo#3": {"r²SCAN": 2.05, "HSE06": 2.043, "PBEsol": 2.048, "RPBE": 2.067}}, "host_crystal": {"primitive_cell_Å": ["3.1690 0.0000 0.0000", "-1.5845 2.7444 0.0000", "0.0000 0.0000 12.3240"], "supercell_matrices": {"72 sites": [[2, 4, 0], [2, -2, 0], [-1, 0, -1]]}}, "run_times": ["r²SCAN relaxation, force constants and local modes, in VASP, in the small cell (72 atoms): 3,076 s on 16 vCPUs (Intel Xeon).", "HSE06 relaxation and displacements, in VASP, in the small cell (72 atoms): 6,063 s on 32 vCPUs (AMD EPYC).", "PBEsol relaxation and displacements, in VASP, in the small cell (72 atoms): 825 s on 16 vCPUs (AMD EPYC).", "RPBE relaxation and displacements, in VASP, in the small cell (72 atoms): 1,015 s on 16 vCPUs (Intel Xeon).", "r²SCAN single point at another spin, in VASP, in the small cell (72 atoms): 297 s on 16 vCPUs (Intel Xeon)."]}